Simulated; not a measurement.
{"formula": "Rb4ScNp3Te8", "space_group": "R-3m", "property": "Mössbauer parameters", "of": {"nucleus": "237Np"}, "method": {"name": "r²SCAN+rVV10", "program": "dft", "known_error": "In our tests its isomer shifts missed 6 measured ones by 6 mm/s on average, of a range of 92."}, "notes": ["The parameters are for atoms at rest. They are calculated with harder PAW data than usual. Velocities are for the γ ray of 59.54 keV. The coupling is eQVzz, for the ground level's tabulated quadrupole moment Q of +3886 mb (Stone, IAEA, INDC(NDS)-0833, 2021).", "The isomer shift is against NpAl₂, from the density at the nucleus by a straight line that is fitted to the measured shifts of 6 sites. So few sites, of which only one is in a metal, make the known error itself unsure. The one of Np(VI) was missed by 16 mm/s when it was left out of the fit. We haven't compared this nucleus's calculated couplings with measured ones.", "Spin–orbit coupling is left out, which can move the gradients at and beside Np and Te. In our tests it moved some heavy elements' by next to nothing, and Bi's in Bi₂Se₃ by over half.", "The gradients are those of the magnetic state, whose order, uneven filling of the orbitals or slight distortion can give a site a gradient or an asymmetry that the structure's symmetry forbids.", "The remaining notes are on the crystal's structure and ground state.", "A partly filled 5f shell has several states in r²SCAN, and a calculation can end in one that is up to 0.1 eV per atom above the lowest, with another gap and another ranking of the magnetic orders.", "The ground state's moments on neptunium are the spins alone, without the orbital moments that spin–orbit coupling brings. The real moments on neptunium, and their order, may be quite different, or they may vanish.", "The ground state's two gaps alone don't show whether spin–orbit coupling has inverted the bands.", "With moments on an open 5f shell, the gap in r²SCAN+rVV10 was typically one to two thirds of HSE06's in our tests, both without spin–orbit coupling, which may narrow them.", "With spin–orbit coupling a gap in r²SCAN+rVV10 is usually too narrow, unless the bands are inverted, so it needn't be nearer the real one than the gap without.", "r²SCAN+rVV10 can choose the wrong magnetic order, or give one to a crystal that really has none."], "caution": "The crystal's structure or ground state is in some doubt; see the notes after the results.", "structure": {"cell": {"a": 9.082, "c": 25.251}, "sites": [["Rb", "3a", 0, 0, 0], ["Rb", "9e", 0.5, 0, 0], ["Sc", "3b", 0, 0, 0.5], ["Np", "9d", 0.5, 0, 0.5], ["Te", "6c", 0, 0, 0.2364], ["Te", "18h", 0.1586, 0.8414, 0.5666]], "relaxed_in": "r²SCAN+rVV10", "starting_structure": "a calculated one from the Alexandria database"}, "values": {"sites": {"Np": {"isomer_shift_mm_per_s": 25, "quadrupole_coupling_mm_per_s": null}}}, "ground_state": {"method": "r²SCAN+rVV10", "program": "dft", "energy_above_hull_meV_per_atom": 11, "magnetic_order": "ferromagnetic", "kind_of_order_is_decided_in_this_method": false}, "notes_on_the_results": {"notes": ["At Np the calculation gives a quadrupole coupling eQVzz of +13.88 mm/s, from Vzz = +7.10 at 84° to its shortest bond (to Te) and η = 0.50, with Vzz in 10²¹ V/m².", "No quadrupole coupling is given as a value, since the f shell may be partly filled, and this calculation can't be relied on for which of its orbitals are filled.", "No hyperfine field is given, since at Np it usually comes mostly from the 5f electrons' orbital moment, which needs spin–orbit coupling.", "The remaining notes are on the crystal's structure and ground state.", "The magnetic order is undecided, since the lowest states are too close to rank with confidence.", "The gap depends on the order: in r²SCAN+rVV10 and on the same k-points, another state, with opposed spins and no net moment, has a gap that is 0.10 eV wider."]}, "run_times": {"this_property": ["r²SCAN+rVV10 single point with electric field gradients (16 atoms, 4×4×4 k-mesh, spin-polarised, 800 eV cutoff): 19 min on 32 vCPUs (Intel Xeon)."]}}